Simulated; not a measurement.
{"formula": "GdTe", "space_group": "Fm-3m", "property": "relaxed structure and formation energy", "method": {"name": "r²SCAN+rVV10", "program": "dft", "known_error": "On compounds with a large volume per atom in our tests, it missed measured formation enthalpies by 0.06 eV per atom and volumes by 1.7% on average. Its competing phases and elements may have used any of our builds. Put on one zero, their energies agreed within 0.13 meV per atom in nine of ten, but about one magnetic run in fifty ended in another state."}, "notes": ["A learned potential took the relaxation's first steps, and DFT finished it. No distortion of lower symmetry was looked for, except any that an order of spins or orbitals brings, so the crystal may be unstable against one.", "The values with spin–orbit coupling rest on a further run, with no atom moved and the spins started along c. All the others leave it out.", "The hull is built from a list of measured and predicted phases of these elements, in the same method. Most of those were relaxed by a learned potential and then loosely by DFT, which in a few left the potential's cell as it was.", "The states at the Fermi level are averaged over about 0.1 eV.", "The formation energy is relative to ferromagnetic hcp Gd and trigonal Te.", "A real form can lie above another if it is made at high pressure or temperature. DFT can also misrank two forms, as r²SCAN puts rutile above anatase, and hcp Co above bcc."], "caution": "Some of these results are doubtful; see the notes after them.", "values": {"formation_energy_eV_per_atom": -1.582, "energy_above_hull_meV_per_atom": 40, "cohesive_energy_eV_per_atom": 4.98, "band_gap_eV": 0.0, "states_at_fermi_level_per_eV_per_atom": 0.62, "unenhanced_sommerfeld_coefficient_mJ_per_K2_per_mol_of_atoms": 1.46, "density_g_per_cm3": 7.97, "volume_Å3_per_atom": 29.68, "magnetic_order": "antiferromagnetic", "kind_of_order_is_decided_in_this_method": true, "net_moment_μB_per_formula_unit": 0.0, "formation_energy_with_spin_orbit_eV_per_atom": -1.574, "band_gap_with_spin_orbit_eV": 0.0, "states_at_fermi_level_with_spin_orbit_per_eV_per_atom": 0.62, "dimensions_of_bonding": 3, "is_polar": false, "nearest_neighbours_Å": {"Gd–Te": 3.1}, "neighbours": {"Gd": "6 Te at 3.10 Å [GdTe₆ octahedron]", "Te": "6 Gd at 3.10 Å"}, "lowest_mixture_of_other_formulas": [{"formula": "Gd2Te3", "space_group": "Pnma", "share_of_atoms": 0.625, "formation_energy_eV_per_atom": -1.648, "structure_is_from": "the Materials Project"}, {"formula": "Gd2Te", "space_group": "Pnma", "share_of_atoms": 0.375, "formation_energy_eV_per_atom": -1.07, "structure_is_by_analogy": true}], "energy_above_that_mixture_meV_per_atom": -151}, "measured": ["Measured: band gap 0 eV (cubic, metallic, no gap)."], "structure": {"cell": {"a": 6.193}, "sites": [["Gd", "4a", 0, 0, 0], ["Te", "4b", 0.5, 0.5, 0.5]], "relaxed_in": "r²SCAN+rVV10", "before_relaxation": {"source": "a calculated one from the Materials Project", "space_group": "Fm-3m", "cell": {"a": 6.226}, "sites": [["Gd", "4a", 0, 0, 0], ["Te", "4b", 0.5, 0.5, 0.5]]}}, "notes_on_the_results": {"notes": ["Through its 6 Te, Gd shares edges with 12 Gd, and corners with 6 Gd (Gd–Te–Gd 180°).", "The crystal lies 40 meV per atom above another structure of this formula, one from the Materials Project in space group P-6m2. That structure has a formation energy of −1.622 eV per atom and 30.0 Å³ per atom, and is listed with 2 atoms in its primitive cell. On its own mesh of k-points, that structure's gap is zero in r²SCAN+rVV10 (a full calculation may find another magnetic order, and a gap that differs by about 1 eV).", "The relaxed crystal is itself among the listed phases, one from the Materials Project, and the Materials Project or the COD lists a sample in its space group.", "In its magnetic order, a distortion strains the crystal by up to 0.3%, which is averaged out in the structure that is given.", "r²SCAN+rVV10 can choose the wrong magnetic order in a metal."]}, "run_times": {"relaxation_and_ground_state": ["r²SCAN+rVV10 single point, 6 runs (spin-polarised): from 6 s (2 atoms, 6×6×6 k-mesh) to 15 s (4 atoms, 864 k-points, light settings) on 4 vCPUs (AMD EPYC), summing to 64 s.", "r²SCAN+rVV10 single point (8 atoms, 432 k-points, spin-polarised, light settings): 9 s on 16 vCPUs (AMD EPYC).", "r²SCAN+rVV10 relaxation (2 atoms, 12×12×12 k-mesh, spin-polarised, 4 steps): 12 s on 4 vCPUs (AMD EPYC).", "r²SCAN+rVV10 relaxation, 2 runs (spin-polarised, 4 steps): 6 s (2 atoms, 15×15×15 k-mesh) and 15 s (4 atoms, 2,048 k-points) on 16 vCPUs (AMD EPYC).", "r²SCAN+rVV10 single point with band energies (4 atoms, 2,048 k-points, bands at 180 k-points, spin-polarised): 14 s on 16 vCPUs (AMD EPYC).", "r²SCAN+rVV10 single point with density of states (4 atoms, 1,323 k-points, spin-polarised): 8 s on 16 vCPUs (AMD EPYC).", "r²SCAN+rVV10+SOC single point with density of states (4 atoms, 1,323 k-points): 5.5 min on 16 vCPUs (AMD EPYC).", "Together these used 1.8 vCPU-hours."]}}